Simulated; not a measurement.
{"layers_of": "SiF", "formula": "SiF", "series": "Only the coverage changes.", "face": "IrSi(011)", "about": "Part of a network of reactions for the thermal atomic layer deposition of IrSi on itself. The slab was cut from the crystal at rev-vdW-DF2's lattice (a = 5.556, b = 3.295, c = 6.265 Å), and is 7.4 Å thick, with its lowest 50% of atoms held and Si outermost. In rev-vdW-DF2 it had the lowest surface energy, by only 1 to 3%, of 38 endings of 9 low-index faces that aren't polar, each in its smallest cell, at chemical potentials midway between those of the film's equilibria with its two neighbouring solids. In rev-vdW-DF2's tests of this slab with Cl, CO and an adatom, a finer k-mesh than the energies' moved an energy of adsorption by up to 0.03 eV (1.6%), and more held layers by 0.07 eV (4.1%), where the percentages are of those energies' mean size.", "method": "Plane-wave PAW DFT in our DFT code. rev-vdW-DF2 made the structures and vibrations, from starts that learned potentials proposed, and r²SCAN+rVV10, optB88-vdW and RPBE are single points on those structures. optB88-vdW is close kin to rev-vdW-DF2, so their agreement shows little. RPBE has no dispersion, so it binds large fragments too weakly, to the slab and to each other. A star marks what is adsorbed. Energies are electronic, with no zero-point energy unless they say so. PET-MAD ran with D3 dispersion. The slab is Ir48Si48, with its lowest 48 atoms held, in a cell of 1.57 nm² by 25 Å, with a dipole correction. Its k-mesh is 2×2 shifted for structures and 2×2 shifted for energies, which are extrapolated from a Gaussian smearing of 0.2 eV. Each energy had a search for lower electronic states. rev-vdW-DF2's also tested for a magnet, and the other methods have spin only where it found one. Each layer is the lowest that was found with every copy whole and touching the slab, and with no atom of the slab over about 1.8 Å from its site. It has to repeat with the cell, so an order that doesn't fit is missed. Copies may not come within bonding distance, of about 1.25 single bonds, except by metal, Si or B atoms, or as bare P. Nothing here tests a layer against breaking up, or against a compound of the film.", "known_errors": ["Against 9 binding energies of H, O and small molecules on Ru, Rh and Ir, derived from measurements, the mean absolute error was 0.33 eV (29% of the mean size) in rev-vdW-DF2, 0.49 (43%) in r²SCAN+rVV10, 0.33 (29%) in optB88-vdW and 0.29 (25%) in RPBE. In rev-vdW-DF2, all of them were too strong. RPBE's error is mostly that of NH₃ and two alkanes, which it binds too weakly or not at all. In rev-vdW-DF2, 7 differences between them of over 0.2 eV (0.61 on average) were 25% off, and 100% had the right sign. So rev-vdW-DF2 missed our pass mark (0.2 eV and 25%, with differences under 50% off and 85% right in sign). Trends between faces are barely tested. No measured case had a halogen, a precursor or a large ligand, or was on Mo or a compound.", "Against the 7 densest layers seen in vacuum on Ru and Rh, the mean absolute error was 0.10 of a layer (17% of the mean size) in rev-vdW-DF2, 0.14 (23%) in r²SCAN+rVV10, 0.10 (17%) in optB88-vdW and 0.08 (14%) in RPBE. Ours end where one more molecule binds by under 30 kT, partly at assumed temperatures, and Cl's and Br's were 56% and 31% too dense in rev-vdW-DF2, though slow sticking may limit the measured ones. Against 2 measured falls of binding with coverage on Ru, the mean absolute error was 0.18 eV (41% of the mean size) in rev-vdW-DF2, 0.15 (34%) in r²SCAN+rVV10, 0.18 (40%) in optB88-vdW and 0.07 (16%) in RPBE. So rev-vdW-DF2 met our pass mark (20% in the layers, and 0.2 eV and 50% in the falls). No measured case was of a large ligand, or on Mo or a compound.", "For 42 random fragments and faces, a search twice as long from another seed differed by 0.010 eV a copy on average over 216 counts (4% of their mean change with coverage), and 0.24 at worst, where no atom of the slab had moved by over 0.8 Å. Where one had, it was 0.037 eV a copy on average over 69 counts (11% of their mean change with coverage), and 0.23 at worst.", "In 54 random cases with no spin in the narrower cells, VASP's r²SCAN+rVV10 gave the changes in a copy's mean energy with coverage within 0.011 eV of this program's on average (2.4% of their mean size), and 0.05 eV at worst."], "search": "At each count the learned potential PET-MAD began 80 to 112 relaxations, of ordered and random arrangements and of changes to the lowest. Another learned potential also ranked the lowest, with short anneals. DFT relaxed up to 5 of each count, and a lower one may exist.", "reaction": "HF(g) + SiH4(g) → SiF* + 2.5 H2(g)", "how_to_read": "A further copy's energy is the mean for those added since the row before. Structures have z from the clean slab's highest atom. Only the last listed copy vibrates, with everything else still, and it needn't be a typical one.", "clean_face_in_rev-vdW-DF2": {"sides_Å": [[13.18, 0.0], [-5.57, 11.94]], "repeats_of_its_smallest_cell": 4, "work_function_eV": 4.95, "highest_atoms_Å": "Si 3.93 8.14 -1.54; Si -0.75 11.13 -1.54; Si 8.62 5.16 -1.54; Si 0.13 2.17 -1.54; Si 5.28 11.49 -1.54; Si 6.16 2.53 -1.54; Si -3.21 8.50 -1.54; Si 1.47 5.52 -1.54; Ir 6.87 0.32 -0.82; Ir 2.18 3.30 -0.82; Ir 5.99 9.27 -0.82; Ir -2.50 6.29 -0.82; Ir 1.63 7.85 -0.82; Ir -3.06 10.84 -0.82; Ir 6.31 4.87 -0.82; Ir 11.00 1.88 -0.82; Ir 7.51 11.87 -0.60; Ir 8.39 2.92 -0.60; Ir -0.98 8.88 -0.60; Ir 3.71 5.90 -0.60; Ir 3.34 10.33 -0.60; Ir 4.22 1.38 -0.60; Ir 8.02 7.35 -0.60; Ir -0.47 4.36 -0.60; Si 1.00 10.04 0.00; Si 1.89 1.09 0.00; Si 5.69 7.06 0.00; Si 10.38 4.07 0.00; Si 9.12 0.68 0.00; Si 4.43 3.66 0.00; Si 8.24 9.63 0.00; Si -0.25 6.65 0.00"}, "layers": [{"copies": 1, "per_nm²": 0.6, "each_further_copy_eV": {"rev-vdW-DF2": -2.17, "r²SCAN+rVV10": -2.27, "optB88-vdW": -2.09, "RPBE": -1.8, "range": "0.47 eV, 23% of their mean size (0.18 eV without RPBE)", "signs": "agree"}, "in_rev-vdW-DF2": {"copies_by_their_bonds": {"Si to 3 Ir and 2 Si": 1}, "bonds_to_the_slab_Å": {"Si–Ir": "2.39 to 2.53", "Si–Si": "2.58 to 2.65"}, "mean_bader_charge_e": 0.65, "work_function_eV": 5.06, "largest_move_of_a_slab_atom_Å": 0.23, "the_last_copy's_wavenumbers_cm-1": "102 122 196 249 262 845", "structure_Å": "F 5.40 11.06 2.46; Si 5.47 11.10 0.85"}}, {"copies": 4, "per_nm²": 2.5, "each_further_copy_eV": {"rev-vdW-DF2": -2.53, "r²SCAN+rVV10": -2.74, "optB88-vdW": -2.46, "RPBE": -2.03, "range": "0.71 eV, 29% of their mean size (0.28 eV without RPBE)", "signs": "agree"}, "mean_of_all_copies_eV": {"rev-vdW-DF2": -2.44, "r²SCAN+rVV10": -2.62, "optB88-vdW": -2.37, "RPBE": -1.97}, "in_rev-vdW-DF2": {"copies_by_their_bonds": {"Si to 2 Ir and 1 Si": 4}, "bonds_to_the_slab_Å": {"Si–Ir": "2.35 to 2.40", "Si–Si": "2.81 to 2.88"}, "to_the_nearest_other_copy_Å": "2.39", "contacts_of_bonding_length_between_copies": {"Si–Si": 2}, "mean_bader_charge_e": 0.61, "work_function_eV": 5.26, "largest_move_of_a_slab_atom_Å": 0.31, "the_last_copy's_wavenumbers_cm-1": "104 134 240 263 368 844", "structure_Å": "F -2.12 10.04 2.68; Si -2.53 9.41 1.25; F 7.24 4.05 2.68; Si 6.84 3.43 1.25; F 5.36 0.67 2.66; Si 5.68 1.34 1.23; F -4.00 6.65 2.67; Si -3.69 7.32 1.23"}}, {"copies": 8, "per_nm²": 5.1, "each_further_copy_eV": {"rev-vdW-DF2": -2.25, "r²SCAN+rVV10": -2.36, "optB88-vdW": -2.22, "RPBE": -1.79, "range": "0.57 eV, 26% of their mean size (0.14 eV without RPBE)", "signs": "agree"}, "mean_of_all_copies_eV": {"rev-vdW-DF2": -2.35, "r²SCAN+rVV10": -2.49, "optB88-vdW": -2.3, "RPBE": -1.88}, "in_rev-vdW-DF2": {"copies_by_their_bonds": {"Si to 2 Ir and 1 Si": 8}, "bonds_to_the_slab_Å": {"Si–Ir": "2.36 to 2.42", "Si–Si": "2.75 to 2.81"}, "to_the_nearest_other_copy_Å": "2.40", "contacts_of_bonding_length_between_copies": {"Si–Si": 4}, "mean_bader_charge_e": 0.57, "work_function_eV": 5.47, "largest_move_of_a_slab_atom_Å": 0.26, "the_last_copy's_wavenumbers_cm-1": "102 132 234 260 358 844", "structure_Å": "F 11.81 1.17 2.76; Si 11.55 0.50 1.32; F -2.25 10.12 2.76; Si -2.50 9.46 1.32; F 2.44 7.14 2.76; Si 2.18 6.48 1.32; F 7.12 4.15 2.76; Si 6.87 3.49 1.32; F 0.72 3.70 2.68; Si 1.03 4.37 1.25; F 5.41 0.71 2.68; Si 5.71 1.38 1.25; F 4.53 9.67 2.68; Si 4.83 10.34 1.25; F -3.96 6.68 2.68; Si -3.66 7.35 1.25"}}, {"copies": 9, "per_nm²": 5.7, "each_further_copy_eV": {"rev-vdW-DF2": -1.3, "r²SCAN+rVV10": -1.49, "optB88-vdW": -1.22, "RPBE": -0.7, "range": "0.79 eV, 67% of their mean size (0.27 eV without RPBE)", "signs": "agree"}, "mean_of_all_copies_eV": {"rev-vdW-DF2": -2.23, "r²SCAN+rVV10": -2.38, "optB88-vdW": -2.18, "RPBE": -1.75}, "in_rev-vdW-DF2": {"copies_by_their_bonds": {"Si to 2 Ir and 1 Si": 7, "Si to 1 Ir and 1 Si": 2}, "bonds_to_the_slab_Å": {"Si–Ir": "2.35 to 2.54", "Si–Si": "2.29 to 2.81"}, "to_the_nearest_other_copy_Å": "2.31 to 2.45", "contacts_of_bonding_length_between_copies": {"Si–Si": 5}, "mean_bader_charge_e": 0.49, "work_function_eV": 5.54, "largest_move_of_a_slab_atom_Å": 0.38, "the_last_copy_is_bonded": "Si to 1 Ir and 1 Si", "the_last_copy's_wavenumbers_cm-1": "121 146 209 313 387 792", "structure_Å": "F 11.79 1.11 2.74; Si 11.52 0.46 1.29; F -2.25 10.07 2.73; Si -2.54 9.42 1.29; F 4.43 5.02 2.71; Si 4.09 6.35 1.81; F 7.28 4.08 2.70; Si 6.86 3.47 1.28; F 5.38 0.71 2.69; Si 5.69 1.37 1.25; F 4.48 9.64 2.65; Si 4.81 10.29 1.21; F 9.14 6.68 2.67; Si 9.45 7.33 1.23; F 0.60 3.78 2.67; Si 1.01 4.46 1.27; F 1.07 7.53 2.78; Si 1.84 6.75 1.57"}}, {"copies": 10, "per_nm²": 6.4, "each_further_copy_eV": {"rev-vdW-DF2": -1.08, "r²SCAN+rVV10": -1.08, "optB88-vdW": -1.04, "RPBE": -0.67, "range": "0.41 eV, 42% of their mean size (0.04 eV without RPBE)", "signs": "agree"}, "mean_of_all_copies_eV": {"rev-vdW-DF2": -2.12, "r²SCAN+rVV10": -2.25, "optB88-vdW": -2.06, "RPBE": -1.64}, "in_rev-vdW-DF2": {"copies_by_their_bonds": {"Si to 2 Ir and 1 Si": 7, "Si to 1 Ir and 1 Si": 2, "Si to 1 Si": 1}, "bonds_to_the_slab_Å": {"Si–Ir": "2.35 to 2.77", "Si–Si": "2.28 to 2.84"}, "to_the_nearest_other_copy_Å": "2.35 to 2.55", "contacts_of_bonding_length_between_copies": {"Si–Si": 7}, "mean_bader_charge_e": 0.43, "work_function_eV": 5.84, "largest_move_of_a_slab_atom_Å": 0.37, "the_last_copy_is_bonded": "Si to 1 Ir and 1 Si", "the_last_copy's_wavenumbers_cm-1": "110 121 188 258 364 815", "structure_Å": "F 2.03 7.23 2.68; Si 1.91 6.37 1.31; F -0.92 4.78 2.69; Si 0.16 4.38 1.54; F 9.19 6.61 2.65; Si 9.50 7.29 1.24; F 5.34 0.60 2.63; Si 5.66 1.28 1.20; F 4.45 9.65 2.67; Si 4.77 10.30 1.23; F 11.76 1.18 2.69; Si 11.51 0.47 1.27; F 7.24 3.98 2.67; Si 6.85 3.36 1.25; F -2.15 9.99 2.75; Si -2.51 9.40 1.30; F 1.45 2.14 3.73; Si 1.60 2.64 2.20; F 4.09 4.86 3.25; Si 3.27 4.31 1.96"}}, {"copies": 12, "per_nm²": 7.6, "each_further_copy_eV": {"rev-vdW-DF2": -1.05, "r²SCAN+rVV10": -1.21, "optB88-vdW": -0.99, "RPBE": -0.22, "range": "0.99 eV, 114% of their mean size (0.22 eV without RPBE)", "signs": "agree"}, "mean_of_all_copies_eV": {"rev-vdW-DF2": -1.94, "r²SCAN+rVV10": -2.08, "optB88-vdW": -1.88, "RPBE": -1.4}, "in_rev-vdW-DF2": {"copies_by_their_bonds": {"Si to 2 Ir and 1 Si": 6, "Si to 1 Ir and 1 Si": 5, "Si to 2 Ir": 1}, "bonds_to_the_slab_Å": {"Si–Ir": "2.35 to 2.98", "Si–Si": "2.28 to 2.79"}, "to_the_nearest_other_copy_Å": "2.30 to 2.48", "contacts_of_bonding_length_between_copies": {"Si–Si": 8}, "mean_bader_charge_e": 0.33, "work_function_eV": 5.87, "largest_move_of_a_slab_atom_Å": 0.39, "the_last_copy_is_bonded": "Si to 2 Ir and 1 Si", "the_last_copy's_wavenumbers_cm-1": "116 172 216 318 392 800", "structure_Å": "F -2.25 10.64 2.35; Si -2.74 9.68 1.14; F 4.45 9.64 2.59; Si 4.81 10.34 1.18; F 0.59 -0.83 2.83; Si 0.28 0.35 1.76; F -1.41 7.98 3.36; Si -1.78 7.51 1.87; F 9.05 5.30 2.20; Si 9.42 6.50 1.17; F 3.93 1.80 2.75; Si 4.98 1.52 1.55; F 4.45 4.93 2.70; Si 4.12 6.24 1.80; F 7.01 3.81 2.73; Si 6.71 3.27 1.25; F 10.44 1.52 2.66; Si 11.20 0.70 1.48; F 0.65 3.54 2.56; Si 1.05 4.31 1.19; F 7.74 -0.02 2.56; Si 6.42 -0.28 1.64; F 1.21 7.35 2.87; Si 1.86 6.60 1.58"}}, {"copies": 16, "per_nm²": 10.2, "each_further_copy_eV": {"rev-vdW-DF2": -1.0, "r²SCAN+rVV10": -1.03, "optB88-vdW": -0.98, "RPBE": -0.46, "range": "0.57 eV, 66% of their mean size (0.05 eV without RPBE)", "signs": "agree"}, "mean_of_all_copies_eV": {"rev-vdW-DF2": -1.7, "r²SCAN+rVV10": -1.81, "optB88-vdW": -1.66, "RPBE": -1.17}, "in_rev-vdW-DF2": {"copies_by_their_bonds": {"Si to 2 Ir and 1 Si": 7, "Si to 1 Ir and 1 Si": 4, "Si to 1 Si": 3, "Si to 1 Ir and 2 Si": 1, "Si to 2 Ir": 1}, "bonds_to_the_slab_Å": {"Si–Ir": "2.33 to 2.95", "Si–Si": "2.28 to 2.87"}, "to_the_nearest_other_copy_Å": "2.28 to 2.56", "contacts_of_bonding_length_between_copies": {"Si–Si": 16}, "mean_bader_charge_e": 0.32, "work_function_eV": 6.33, "largest_move_of_a_slab_atom_Å": 0.68, "the_last_copy_is_bonded": "Si to 1 Si", "the_last_copy's_wavenumbers_cm-1": "100 141 179 197 381 849", "structure_Å": "F 5.52 0.47 2.53; Si 5.73 1.31 1.17; F 3.41 11.23 3.31; Si 4.09 11.49 1.88; F 8.88 2.30 3.23; Si 9.64 2.07 1.82; F 1.93 9.10 2.73; Si 2.90 8.62 1.53; F 6.91 4.23 2.75; Si 6.76 3.48 1.32; F -2.69 10.35 2.68; Si -2.76 9.50 1.32; F -0.66 8.14 3.32; Si -1.35 7.49 2.03; F 6.59 9.78 2.56; Si 6.04 10.50 1.22; F 1.54 6.51 2.99; Si 2.08 6.18 1.47; F 4.93 7.56 3.79; Si 4.56 7.03 2.32; F 1.49 3.30 2.52; Si 1.22 4.05 1.11; F 0.31 0.16 3.10; Si 0.16 0.90 1.68; F 9.88 5.47 3.92; Si 10.13 5.90 2.39; F 7.45 7.48 2.75; Si 8.55 7.39 1.56; F -1.09 3.59 3.03; Si -1.30 2.72 1.64; F 3.77 4.09 3.71; Si 4.10 4.74 2.28"}}], "denser_layers": "With 20 copies DFT's relaxations left no such layer: a copy broke up (5 starts). So the last row is where the search ended, and a real layer may saturate before or after it.", "whether_the_methods_agree_on_further_copies": {"margin_eV": 0.05, "on_each_member's_sign": {"agree": 7, "disagree": 0}, "on_each_pair's_order": {"agree": 17, "disagree": 2, "too_close_to_tell": 2}}, "run_times": ["a search for a fragment's layers with the learned potential PET-MAD (144 atoms): 4,045 s on 16 vCPUs (AMD EPYC).", "anneals by molecular dynamics, and relaxations with a learned potential, and not DFT, 8 runs (98 to 136 atoms): 104 to 144 s each on one shared H100.", "relaxations with a learned potential, and not DFT, 8 runs (98 to 136 atoms): 1 to 2 s each on one shared H100.", "rev-vdW-DF2 relaxation of a slab in our DFT code, 32 runs (96 to 136 atoms): 55 to 612 s each on 16 vCPUs (AMD EPYC, Intel Xeon).", "rev-vdW-DF2 single point on a slab in our DFT code, with a search for lower electronic states, 9 runs (96 to 128 atoms): 29 to 476 s each on 16 vCPUs (AMD EPYC).", "r²SCAN+rVV10 single point on a slab in our DFT code, with a search for lower electronic states, 8 runs (96 to 128 atoms): 116 to 254 s each on 16 vCPUs (AMD EPYC).", "optB88-vdW single point on a slab in our DFT code, with a search for lower electronic states, 8 runs (96 to 128 atoms): 31 to 65 s each on 16 vCPUs (AMD EPYC).", "RPBE single point on a slab in our DFT code, with a search for lower electronic states, 8 runs (96 to 128 atoms): 21 to 49 s each on 16 vCPUs (AMD EPYC, Intel Xeon).", "rev-vdW-DF2 force constants of an adsorbate by finite differences in our DFT code, 7 runs (98 to 128 atoms): 318 to 376 s each on 16 vCPUs (AMD EPYC)."]}